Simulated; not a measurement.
{"formula": "Cu2V2O7", "space_group": "Fdd2", "property": "magnetic ordering temperature, exchange couplings and magnons", "method": {"name": "r²SCAN fit to collinear orders' energies, with a classical Monte Carlo", "program": "The DFT code and UppASD 6.0.2", "known_error": "On insulators in our tests, it came within a quarter of the measured ordering temperature for 8 of 17, and was mostly too high."}, "notes": ["The couplings are from the energies of collinear orders, with the relaxed crystal held. 20 runs were made, in cells of up to 44 atoms. The k-meshes have 20 to 48 points.", "The Curie–Weiss temperature is much rougher than an ordering temperature, and can have the wrong sign where couplings compete.", "With the same couplings, quantum spins S would have mean-field and Curie–Weiss temperatures (S + 1)/S times as large as these classical ones.", "The remaining notes are on the crystal's structure and ground state.", "A real form can lie above another if it is made at high pressure or temperature. DFT can also misrank two forms, as r²SCAN puts rutile above anatase, and hcp Co above bcc.", "r²SCAN can choose the wrong magnetic order, or give one to a crystal that really has none."], "caution": "Some of these results are doubtful; see the notes after them.", "structure": {"cell": {"a": 8.592, "b": 20.521, "c": 6.371}, "sites": [["Cu", "16b", 0.1185, 0.0851, 0], ["V", "16b", 0.0957, 0.3002, 0.7309], ["O", "8a", 0, 0, 0.3986], ["O", "16b", 0.0563, 0.248, 0.2714], ["O", "16b", 0.0586, 0.3563, 0.5279], ["O", "16b", 0.0988, 0.0883, 0.7035]], "relaxed_in": "r²SCAN", "starting_structure": "a measured one from the Crystallography Open Database"}, "values": {"neel_temperature_K": null}, "measured": ["The measured magnetic order is antiferromagnetic, canted, with a weak ferromagnetic moment, at 5 K, from the magnetisation, on a polycrystal (Sannigrahi et al., arXiv:1501.00809, 2015).", "The measured Néel temperature is 35 K, from the magnetisation, on a polycrystal (Sannigrahi et al., arXiv:1501.00809, 2015).", "A real order can be non-collinear, or repeat over a longer distance than any of the few arrangements that are calculated."], "ground_state": {"method": "r²SCAN", "program": "dft", "energy_above_hull_meV_per_atom": 8, "magnetic_order": "antiferromagnetic"}, "notes_on_the_results": {"notes": ["This fit gave KCuF₃ five times its measured temperature, so with spins on Cu none of the figures below is given as a value.", "They are fitted to E = −Σ J e·e over pairs of unit vectors, so a positive J favours parallel spins. There are 13 couplings, out to 7.4 Å, which take in those of longer bonds. Of the couplings, 1 is too small to tell from none, and taken as none. The fit has no separate term for one bond within that reach. The fit misses the energies by 0.01 meV per spin, where those energies span 11 meV per spin. The spins are Cu 1.0 μB, by the orders' net moments.", "The chief couplings in meV, each with the first atom's number of such neighbours and how their spins lie: Cu–Cu −1.76 (2 at 3.14 Å, opposed), +0.03 (1 at 4.04 Å, opposed), −3.14 (2 at 5.24 Å, opposed), +0.10 (2 at 5.35 Å, parallel), −0.08 (2 at 5.35 Å, parallel), +0.40 (2 at 5.37 Å, parallel), −0.25 (2 at 5.49 Å, opposed), +0.28 (2 at 6.37 Å, parallel), −0.03 (2 at 6.81 Å, parallel), −0.05 (2 at 6.95 Å, parallel), −0.02 (2 at 7.01 Å, parallel), −1.02 (1 at 7.43 Å, opposed).", "All of one atom's couplings add up to: Cu +12.5 meV. In such a sum each counts as positive where it favours this order. In the model, parallel spins lie 11 meV per spin above this order, with the structure held.", "In the model this order is stable against every small turn, so no spiral, canting or other order lies lower.", "In a classical Monte Carlo (UppASD) it orders at 34 K, against 48 K in mean field. The Curie–Weiss temperature is −39 K.", "Magnons, by UppASD's linear spin-wave theory without anisotropy: their band is 28 meV wide, and long waves travel at 11 km/s in the fastest direction and 6.2 in the slowest.", "The remaining notes are on the crystal's structure and ground state.", "The crystal lies 8 meV per atom above another structure of this formula, a measured one (COD 9009357) in space group C2/c.", "Without a U, the gap in r²SCAN of a compound with moments on an open d shell can be several times too narrow."]}, "run_times": {"this_property": ["r²SCAN single point, 19 runs (spin-polarised): from 16 s (22 atoms, 48 k-points) to 2.1 min (44 atoms, 20 k-points) on 16 vCPUs, summing to 17 min.", "r²SCAN single point (22 atoms, 48 k-points, spin-polarised): 43 s on 4 vCPUs (AMD EPYC).", "UppASD, classical Heisenberg Monte Carlo temperature scan with the model's ground state and spin waves (4 spins and 44 couplings per cell, supercells of some thousands of spins): 27 s on 16 vCPUs (AMD EPYC).", "Together these used 4.8 vCPU-hours."]}}